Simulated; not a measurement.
{"formula": "Si2BP", "space_group": "I-42d", "property": "Seebeck coefficient against doping and temperature", "of": {"carriers": "holes"}, "method": {"name": "Boltzmann equation at a constant relaxation time, on r²SCAN's bands with spin–orbit coupling", "program": "The DFT code and BoltzTraP2 26.3.1", "known_error": "In our tests on 18 doped crystals with gaps under 1 eV in r²SCAN, it missed 76 measured coefficients by 24 μV/K in the median, and nine in ten by under 100."}, "notes": ["BoltzTraP2 interpolated the bands from 343 k-points that symmetry leaves distinct, and misses further points near the edges by about 2 meV.", "Each mass is that of one parabolic band with as many holes and the same conductivity or Seebeck coefficient. Those are of the holes alone, and count the undoped crystal's own among them.", "The values without an axis are for grains of all orientations side by side.", "While one sign of carrier conducts, the coefficient depends on how the relaxation time changes with energy, and not on its length. The second set of values has scattering in proportion to the density of states, which in doped crystals missed measurements by more, nearly always falling short, and sometimes had the wrong sign.", "Doping only moves the Fermi level in the static crystal's bands, which is crude at 10²¹ per cm³. Phonon drag and polarons are left out, and whether the crystal can be so doped or so heated isn't calculated."], "caution": "Some of these results are doubtful; see the notes after them.", "values": {"net_doping_per_cm3": [1e+18, 1e+19, 1e+20, 1e+21], "seebeck_coefficient_microvolt_per_K": {"300 K": [488, 294, 131, 44], "600 K": [495, 404, 222, 84], "900 K": [68, 358, 278, 117]}, "seebeck_coefficient_with_scattering_by_density_of_states_microvolt_per_K": {"300 K": [404, 218, 72, 25], "600 K": [376, 322, 149, 51], "900 K": [-64, 240, 204, 75]}, "seebeck_coefficient_by_axis_microvolt_per_K": {"a": {"300 K": [492, 298, 132, 42], "600 K": [467, 405, 221, 82], "900 K": [-2, 330, 276, 115]}, "c": {"300 K": [478, 285, 129, 47], "600 K": [565, 403, 222, 88], "900 K": [331, 429, 282, 122]}}, "conductivity_over_relaxation_time_1e18_per_ohm_m_s": {"300 K": [0.076, 0.76, 7.1, 63], "600 K": [0.081, 0.7, 6.8, 62], "900 K": [0.49, 0.81, 6.5, 61]}, "conductivity_over_relaxation_time_by_axis_1e18_per_ohm_m_s": {"a": {"300 K": [0.078, 0.78, 7.4, 65], "600 K": [0.087, 0.73, 7.1, 64], "900 K": [0.58, 0.87, 6.8, 63]}, "c": {"300 K": [0.073, 0.71, 6.3, 58], "600 K": [0.07, 0.63, 6.1, 58], "900 K": [0.3, 0.69, 5.9, 57]}}, "undoped_seebeck_coefficient_microvolt_per_K": {"300 K": -56, "600 K": -17, "900 K": 4}, "undoped_seebeck_coefficient_with_scattering_by_density_of_states_microvolt_per_K": {"300 K": -267, "600 K": -154, "900 K": -113}, "undoped_seebeck_coefficient_by_axis_microvolt_per_K": {"a": {"300 K": -232, "600 K": -109, "900 K": -64}, "c": {"300 K": 752, "600 K": 384, "900 K": 289}}, "undoped_conductivity_over_relaxation_time_1e18_per_ohm_m_s": {"300 K": 6.8e-05, "600 K": 0.042, "900 K": 0.48}, "undoped_conductivity_over_relaxation_time_by_axis_1e18_per_ohm_m_s": {"a": {"300 K": 8.4e-05, "600 K": 0.052, "900 K": 0.58}, "c": {"300 K": 3.6e-05, "600 K": 0.024, "900 K": 0.28}}, "undoped_carriers_of_each_sign_per_cm3": {"300 K": 410000000000000.0, "600 K": 2.9e+17, "900 K": 3.5e+18}, "fermi_level_below_the_valence_band_top_eV": {"300 K": [-0.07, -0.01, 0.08, 0.29], "600 K": [-0.21, -0.09, 0.04, 0.28], "900 K": [-0.27, -0.19, -0.01, 0.26]}, "conductivity_mass_in_electron_masses": {"300 K": [0.37, 0.37, 0.4, 0.45], "600 K": [0.4, 0.41, 0.42, 0.45], "900 K": [0.43, 0.43, 0.43, 0.46]}, "seebeck_mass_in_electron_masses": {"300 K": [0.96, 0.97, 1.1, 1.5], "600 K": [1.2, 1.2, 1.2, 1.5], "900 K": [1.3, 1.3, 1.3, 1.5]}, "highest_power_factor_over_relaxation_time_1e10_W_per_m_K2_s": {"300 K": 14, "600 K": 46, "900 K": 84}, "doping_at_that_power_factor_per_cm3": {"300 K": 4e+20, "600 K": 6e+20, "900 K": 9e+20}, "seebeck_coefficient_at_that_power_factor_microvolt_per_K": {"300 K": 76, "600 K": 111, "900 K": 126}, "with_a_coefficient_of_at_least_100_microvolt_per_K": {"highest_power_factor_over_relaxation_time_1e10_W_per_m_K2_s": {"300 K": 13}, "doping_at_that_power_factor_per_cm3": {"300 K": 2e+20}, "seebeck_coefficient_at_that_power_factor_microvolt_per_K": {"300 K": 102}}, "gap_of_these_bands_eV": 0.54}, "structure": {"cell": {"a": 4.966, "c": 9.861}, "sites": [["Si", "8d", 0.2011, 0.25, 0.125], ["B", "4a", 0, 0, 0], ["P", "4b", 0, 0, 0.5]], "relaxed_in": "r²SCAN", "starting_structure": "a calculated one from the Alexandria database"}, "ground_state": {"method": "r²SCAN", "program": "dft", "energy_above_hull_meV_per_atom": 38, "magnetic_order": "none"}, "notes_on_the_results": {"notes": ["The undoped crystal's own electrons and holes change the coefficient by 10 μV/K or more up to 10¹⁸ per cm³ at 600 K and up to 10¹⁹ at 900 K, and the second set's often at heavier doping and lower temperature too. Those values hang on the gap, and on giving electrons and holes the same relaxation time. r²SCAN usually makes a gap too narrow. HSE06 gives these bands a gap of 0.93 eV.", "The bands have a gap of 0.54 eV, against a gap of 0.55 eV without spin–orbit coupling.", "Within 0.3 eV of their top, the valence bands have maxima at Γ (one valley), at Γ (one valley, 0.02 eV lower) and at Γ (one valley, 0.19 eV lower).", "The undoped values hang on the gap, and the coefficient above all on the assumption that electrons and holes have the same relaxation time. At 900 K the two sets disagree even in its sign, so the bands alone don't settle it. At 300 K they hold only for a perfect crystal, since a real one's defects can outnumber so few carriers. At 300 K the coefficient can be tens of μV/K off, since the sums count no state over 18 kT from the Fermi level.", "The highest power factor is sought among the dopings of 10¹⁷ to 10²¹ per cm³ that give the coefficient the carriers' own sign, and leave the Fermi level within 0.5 eV of the gap. At 300 K its coefficient is under 100 μV/K in size, so the carriers' own conduction of heat would leave a poor thermoelectric.", "The remaining notes are on the crystal's structure and ground state.", "At its size, the gap in r²SCAN is typically 20 to 40% too narrow, by our tests, and can be under half the real one."]}, "run_times": {"this_property": ["r²SCAN+SOC single point with band energies, 4 runs (8 atoms, 147 k-points): from 6 s (bands at 19 k-points) to 18 s (bands at 178 k-points) on 16 vCPUs (AMD EPYC), summing to 47 s.", "BoltzTraP2, band interpolation and Boltzmann transport (8 atoms, 16 bands, 343 irreducible k-points): 24 s on 4 vCPUs (AMD EPYC).", "BoltzTraP2, band interpolation and search for valleys (8 atoms, 16 bands, 343 irreducible k-points): 28 s on 4 vCPUs (AMD EPYC).", "Together these used 16 vCPU-minutes."]}}